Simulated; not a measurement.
{"formula": "LaMg2Co9", "space_group": "R-3m", "property": "relaxed structure and formation energy", "method": {"name": "r²SCAN", "program": "dft", "known_error": "On magnetic metals in our tests, it missed measured formation enthalpies by 0.08 eV per atom and volumes by 2% on average. Its competing phases and elements may have used any of our builds. Put on one zero, their energies agreed within 0.13 meV per atom in nine of ten, but about one magnetic run in fifty ended in another state."}, "notes": ["A learned potential took the relaxation's first steps, and DFT finished it. No distortion of lower symmetry was looked for, except any that an order of spins or orbitals brings, so the crystal may be unstable against one.", "The hull is built from a list of measured and predicted phases of these elements, in the same method. Most of those were relaxed by a learned potential and then loosely by DFT, which in a few left the potential's cell as it was.", "In our tests the cohesive energies of 22 transition metals missed by 0.4 eV per atom on average, and a compound carries its elements' errors in proportion.", "The states at the Fermi level are averaged over about 0.1 eV.", "A label such as Co1 counts that element's sites, in the structure's order.", "The formation energy is relative to double hcp La, hcp Mg and ferromagnetic fcc Co (lower in r²SCAN than its usual form).", "Our list of phases has no other structure of this formula, so none was compared.", "r²SCAN puts the magnetic metals Cr, Fe and Co too low in energy beside many of their compounds, so one that has been made can seem unstable, most of all where that element is among its competing phases. In our tests, the formation energies of CoSb, Co₂P, Zr₂Co, HfCo₂, FeGe, FeSi and Cr₃Si lay about 0.1 to 0.2 eV per atom above measured ones, but those of Pt's alloys with Cr or Fe (CrPt₃, FePt, FePt₃ and Fe₃Pt) lay about as far below.", "r²SCAN can give a metal moments that are too large, or that the real one lacks, and can choose the wrong order."], "structure": {"cell": {"a": 4.963, "c": 23.396}, "sites": [["La", "3a", 0, 0, 0], ["Mg", "6c", 0, 0, 0.146], ["Co", "3b", 0, 0, 0.5], ["Co", "6c", 0, 0, 0.3331], ["Co", "18h", 0.165, 0.835, 0.248]], "relaxed_in": "r²SCAN", "before_relaxation": {"source": "a calculated one from the Alexandria database", "space_group": "R-3m", "cell": {"a": 4.937, "c": 23.706}, "sites": [["La", "3a", 0, 0, 0], ["Mg", "6c", 0, 0, 0.1442], ["Co", "3b", 0, 0, 0.5], ["Co", "6c", 0, 0, 0.3364], ["Co", "18h", 0.1626, 0.8374, 0.2475]]}}, "values": {"formation_energy_eV_per_atom": 0.042, "energy_above_hull_meV_per_atom": 81, "cohesive_energy_eV_per_atom": 4.12, "band_gap_eV": 0.0, "states_at_fermi_level_per_eV_per_atom": 0.83, "unenhanced_sommerfeld_coefficient_mJ_per_K2_per_mol_of_atoms": 1.96, "density_g_per_cm3": 7.17, "volume_Å3_per_atom": 13.86, "magnetic_order": "ferromagnetic", "kind_of_order_is_decided_in_this_method": true, "net_moment_μB_per_formula_unit": 13.94, "dimensions_of_bonding": 3, "is_polar": false, "nearest_neighbours_Å": {"Co–Co": 2.39, "Mg–Co": 2.78, "La–Co": 2.87}, "neighbours": {"La": "18 Co (6 at 2.87 and 12 at 3.18 Å) and 2 Mg at 3.41 Å", "Mg": "12 Co (3 at 2.78, 6 at 2.86 and 3 at 2.91 Å), 3 Mg at 3.02 Å and 1 La at 3.41 Å", "Co1": "6 Co at 2.39 Å and 6 Mg at 2.91 Å [icosahedron]", "Co2": "9 Co (3 at 2.44, 3 at 2.47 and 3 at 2.87 Å) and 3 La at 2.87 Å", "Co3": "7 Co at 2.39 to 2.51 Å, 3 Mg (1 at 2.78 and 2 at 2.86 Å) and 2 La at 3.18 Å [icosahedron]"}, "lowest_mixture_of_other_formulas": [{"formula": "LaCo13", "space_group": "Fm-3c", "share_of_atoms": 0.389, "formation_energy_eV_per_atom": -0.012, "structure_is_from": "the Materials Project"}, {"formula": "Co", "share_of_atoms": 0.389}, {"formula": "LaMg3", "space_group": "Fm-3m", "share_of_atoms": 0.222, "formation_energy_eV_per_atom": -0.152, "structure_is_from": "the Materials Project"}], "energy_above_that_mixture_meV_per_atom": 81}, "notes_on_the_results": {"notes": ["The relaxed crystal is itself among the listed phases, one built by analogy."]}, "run_times": {"relaxation_and_ground_state": ["The learned potential PET-OMat, first guess at the structure, which DFT may not use (12 atoms): 8 s on 4 vCPUs (Intel Xeon).", "r²SCAN single point, 5 runs (12 atoms): from 17 s (196 k-points, light settings) to 60 s (196 k-points, spin-polarised, light settings) on 4 vCPUs (Intel Xeon), summing to 3.1 min.", "r²SCAN single point, 7 runs (spin-polarised): from 10 s (24 atoms, 98 k-points, light settings) to 91 s (24 atoms, 338 k-points) on 16 vCPUs, summing to 3.6 min.", "r²SCAN relaxation, 4 runs (spin-polarised): from 11 s (12 atoms, 256 k-points, 8 steps) to 41 s (24 atoms, 128 k-points, 6 steps) on 16 vCPUs, summing to 83 s.", "r²SCAN single point, 5 runs (12 atoms, spin-polarised, light settings): from 75 s to 5.3 min (both of those: 196 k-points) on 4 vCPUs (Intel Xeon), summing to 12 min.", "r²SCAN single point (24 atoms, 98 k-points, spin-polarised, light settings): 29 s on 16 vCPUs (AMD EPYC).", "r²SCAN single point with band energies (12 atoms, 500 k-points, bands at 150 k-points, spin-polarised): 39 s on 16 vCPUs (Intel Xeon).", "Together these used 2.6 vCPU-hours."]}}